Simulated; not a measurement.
{"formula": "CsAmS2", "space_group": "R-3m", "property": "electric field gradients and quadrupole couplings", "method": {"name": "r²SCAN+rVV10", "program": "dft", "known_error": "In our tests on 74 crystals, none a known magnet or with a U, 83 quadrupole couplings lay typically 10% from the measured ones, but small ones can be far off, and in four salts with nearly degenerate d orbitals Fe's Mössbauer splittings were mostly 1.6 to 3 times too large."}, "notes": ["The gradients are for atoms at rest. Vzz is the tensor's principal value of largest size. A coupling is the size of eQVzz/h, for the isotope's tabulated quadrupole moment Q (Stone, IAEA, INDC(NDS)-0833, 2021).", "Spin–orbit coupling is left out, which can move the gradients at and beside Am. In our tests it moved some heavy elements' by next to nothing, and Bi's in Bi₂Se₃ by over half.", "The gradients are those of the magnetic state, whose order, uneven filling of the orbitals or slight distortion can give a site a gradient or an asymmetry that the structure's symmetry forbids. Where it makes a site's atoms differ, the largest is given. An NQR line leaves out the hyperfine field of that order, which would split it.", "The remaining notes are on the crystal's structure and ground state.", "Nearly all the compounds of Am from which the hull is built are copies of like elements' compounds, so a missing competing phase is likelier than usual.", "A partly filled 5f shell has several states in r²SCAN, and a calculation can end in one that is up to 0.1 eV per atom above the lowest, with another gap and another ranking of the magnetic orders. In our tests against measurement, r²SCAN bound trivalent americium too weakly, by about 0.8 eV for each Am atom, and tetravalent by 0.4. So it can make americium divalent where it really isn't.", "The ground state's moments on americium are the spins alone, without the orbital moments that spin–orbit coupling brings. In trivalent americium, the usual kind, the orbital moment cancels the spin, so americium may really have no moment.", "r²SCAN puts the filled 5f levels of americium too high and the empty ones too low, which can close a gap, and then makes its magnetic order unreliable.", "r²SCAN+rVV10 can give a metal moments that are too large, or that the real one lacks, and can choose the wrong order."], "caution": "Some of these results are doubtful; see the notes after them.", "values": {"sites": {"Cs": {"Vzz_1e21_V_per_m2": -15.9, "asymmetry": 0.0, "isotope": "133Cs", "quadrupole_coupling_size_MHz": 1.32, "highest_NQR_line_MHz": 0.283}, "Am": {"Vzz_1e21_V_per_m2": null}, "S": {"Vzz_1e21_V_per_m2": 1.01, "asymmetry": 0.0, "Vzz_axis": "along c", "isotope": "33S", "quadrupole_coupling_size_MHz": 1.69, "highest_NQR_line_MHz": 0.846}}}, "structure": {"cell": {"a": 4.184, "c": 23.797}, "sites": [["Cs", "3a", 0, 0, 0], ["Am", "3b", 0, 0, 0.5], ["S", "6c", 0, 0, 0.2273]], "relaxed_in": "r²SCAN+rVV10", "starting_structure": "a guess, made by putting other elements into another crystal's structure, with its cell estimated from like compounds, by learned potentials and a fit to DFT's volumes"}, "ground_state": {"method": "r²SCAN+rVV10", "program": "dft", "energy_above_hull_meV_per_atom": 0, "magnetic_order": "ferromagnetic", "kind_of_order_is_decided_in_this_method": false}, "notes_on_the_results": {"notes": ["In 10²¹ V/m², Vzz comes out as +15.8 (asymmetry 0.00) at Am. That isn't given as a value, since the f shell may be partly filled, and this calculation can't be relied on for which of its orbitals are filled.", "By Löwdin's projections, S's p orbital along the axis of Vzz holds 1.52 electrons, and the two across it 1.55 each on average. These counts move charge from anions to cations, so they compare only between sites with like neighbours, and to about 0.03 electron. In our tests an imbalance of under 0.2 electron followed the gradient poorly.", "At Cs, a coarser mesh of k-points may change the gradient by up to a quarter, or by 0.04 × 10²¹ V/m² where it is small.", "The remaining notes are on the crystal's structure and ground state.", "The magnetic order is undecided, since the lowest states are too close to rank with confidence."]}, "run_times": {"this_property": ["r²SCAN+rVV10 single point with electric field gradients, 2 runs (4 atoms, spin-polarised): 20 s (4,000 k-points) and 94 s (10,584 k-points) on 16 vCPUs.", "r²SCAN+rVV10 single point (4 atoms, 2,048 k-points, spin-polarised): 39 s on 16 vCPUs (Intel Xeon).", "Together these used 41 vCPU-minutes."]}}